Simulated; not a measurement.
{"formula": "C5H5AuClOP", "space_group": "Fdd2", "property": "relaxed structure and formation energy", "method": {"name": "r²SCAN+rVV10", "program": "dft", "known_error": "On molecular and organic crystals with hydrogen in our tests, none with a Hubbard U, it put 14 formation energies 0.1 eV per atom below their measured enthalpies, and made volumes 5% too small, on average. Its competing phases and elements may have used any of our builds. Put on one zero, their energies agreed within 0.13 meV per atom in nine of ten, but about one magnetic run in fifty ended in another state."}, "notes": ["The values with spin–orbit coupling rest on a further run, with no atom moved. All the others leave it out.", "The hull is built from a list of measured and predicted phases of these elements, in the same method. Most of those were relaxed by a learned potential and then loosely by DFT, which in a few left the potential's cell as it was.", "In our tests the cohesive energies of 22 transition metals missed by 0.4 eV per atom on average, and a compound carries its elements' errors in proportion.", "The formation energy leaves out zero-point energy, which matters with so much hydrogen.", "The cohesive energy is relative to free atoms, and not to free molecules.", "An organic compound can lie far above the hull and still keep, since its bonds change only over high barriers.", "The groups are judged by their atoms' distances, and leave out bonds to metals.", "A label such as H1 counts that element's sites, in the structure's order.", "Our list of phases has no other structure of this formula, so none was compared.", "In a crystal of molecules, the gap in r²SCAN+rVV10 was typically 35 to 45% narrower than by G₀W₀ in our tests."], "structure": {"cell": {"a": 24.972, "b": 27.162, "c": 4.058}, "sites": [["Au", "16b", 0.0376, 0.0442, 0], ["H", "16b", 0.0444, 0.218, 0.2662], ["H", "16b", 0.0524, 0.2688, 0.7372], ["H", "16b", 0.0835, 0.1469, 0.5445], ["H", "16b", 0.0933, 0.4295, 0.4295], ["H", "16b", 0.117, 0.3221, 0.9895], ["C", "16b", 0.0179, 0.1916, 0.3828], ["C", "16b", 0.0373, 0.3009, 0.8665], ["C", "16b", 0.0405, 0.1515, 0.5391], ["C", "16b", 0.0631, 0.375, 0.1812], ["C", "16b", 0.0749, 0.3319, 0.0081], ["P", "16b", 0.003, 0.1057, 0.7145], ["O", "16b", 0.1045, 0.3998, 0.3086], ["Cl", "16b", 0.0898, 0.4876, 0.7862]], "relaxed_in": "r²SCAN+rVV10", "before_relaxation": {"source": "a measured one from the Crystallography Open Database", "space_group": "Fdd2", "cell": {"a": 25.157, "b": 27.324, "c": 4.136}, "sites": [["Au", "16b", 0.0382, 0.0453, 0], ["H", "16b", 0.0395, 0.2151, 0.2829], ["H", "16b", 0.0502, 0.2738, 0.7587], ["H", "16b", 0.078, 0.1503, 0.5498], ["H", "16b", 0.0912, 0.4236, 0.4253], ["H", "16b", 0.1108, 0.3243, 0.9899], ["C", "16b", 0.0171, 0.1917, 0.3848], ["C", "16b", 0.0373, 0.3017, 0.8718], ["C", "16b", 0.0404, 0.1522, 0.5411], ["C", "16b", 0.0619, 0.3751, 0.182], ["C", "16b", 0.0743, 0.3326, 0.0117], ["P", "16b", 0.0037, 0.1066, 0.7193], ["O", "16b", 0.1031, 0.4007, 0.3111], ["Cl", "16b", 0.0876, 0.4885, 0.7833]]}}, "values": {"formation_energy_eV_per_atom": -0.194, "energy_above_hull_meV_per_atom": 246, "cohesive_energy_eV_per_atom": 4.6, "band_gap_eV": 3.02, "gap_is_direct": true, "least_direct_gap_eV": 3.02, "density_g_per_cm3": 3.33, "volume_Å3_per_atom": 12.29, "magnetic_order": "none", "formation_energy_with_spin_orbit_eV_per_atom": -0.191, "band_gap_with_spin_orbit_eV": 2.94, "least_direct_gap_with_spin_orbit_eV": 2.94, "covalent_groups_of_non_metals_per_formula_unit": {"C5H5OP": 1}, "dimensions_of_bonding": 0, "is_polar": true, "nearest_neighbours_Å": {"H–O": 0.98, "H–C": 1.08, "C–O": 1.34, "C–P": 1.71, "H–Cl": 2.14, "Au–P": 2.21}, "neighbours": {"Au": "1 P at 2.21 Å and 1 Cl at 2.33 Å (P–Au–Cl 169°)", "H1, H2, H3 and H5": "1 C at 1.08 to 1.09 Å", "H4": "1 O at 0.98 Å, facing 1 Cl at 2.14 Å (O–H···Cl 162°)", "C1, C2 and C5": "1 H at 1.08 to 1.09 Å and 2 C at 1.38 to 1.40 Å (C–C–C 123 to 125°)", "C3": "1 H at 1.08 Å, 1 C at 1.38 Å and 1 P at 1.71 Å (C–C–P 123°)", "C4": "1 O at 1.34 Å, 1 C at 1.40 Å (O–C–C 117°) and 1 P at 1.74 Å", "P": "2 C at 1.71 and 1.74 Å (106° apart) and 1 Au at 2.21 Å", "O": "1 H at 0.98 Å and 1 C at 1.34 Å", "Cl": "1 H at 2.14 Å (bonded to another atom) and 1 Au at 2.33 Å"}, "shortest_distances_of_other_pairs_Å": {"Au–Au": 3.05}, "lowest_mixture_of_other_formulas": [{"formula": "C4H12PCl", "space_group": "P6_3mc", "share_of_atoms": 0.5, "formation_energy_eV_per_atom": -0.318, "structure_is_by_analogy": true}, {"formula": "C", "share_of_atoms": 0.246}, {"formula": "HPO3", "space_group": "Pbcm", "share_of_atoms": 0.119, "formation_energy_eV_per_atom": -1.918, "structure_is_from": "our own calculations"}, {"formula": "AuPCl4", "space_group": "P2_1/c", "share_of_atoms": 0.066, "formation_energy_eV_per_atom": -0.766, "structure_is_from": "the Materials Project"}, {"formula": "Au", "share_of_atoms": 0.055}, {"formula": "Au2P3", "space_group": "C2/m", "share_of_atoms": 0.015, "formation_energy_eV_per_atom": -0.143, "structure_is_from": "the Materials Project"}], "energy_above_that_mixture_meV_per_atom": 246}, "measured": ["Measured at 103 K: a = 25.157 Å, b = 27.324 Å and c = 4.136 Å (Mao et al., Organometallics, 2013; COD 4089452). The relaxed volume is 3.2% smaller. In the measured cell, the relaxed fractional coordinates put every atom but H within 0.07 Å of its measured place, and every H within 0.18 Å. A measured place of H is often rough, above all where it was found with X-rays, which hardly see H and put it too near the atom that it is bonded to.", "Measured: volume 12.69 Å³/atom (103 K, diffraction)."], "notes_on_the_results": {"notes": ["DFT reaches this structure both by itself and after a learned potential has taken the relaxation's first steps. No distortion of lower symmetry was looked for, except any that an order of spins or orbitals brings, so the crystal may be unstable against one.", "The strongest bonds, judged by their lengths, form separate AuH₅C₅POCl groups, and the shortest contact between those is H–Cl at 2.14 Å. Between atoms other than H it is Au–Au at 3.05 Å.", "The formation energy is relative to fcc Au, H₂ molecules, graphite, black P (measured enthalpies usually start from red P or else from white P, which lies higher), O₂ molecules and Cl₂ molecules.", "No moments survive from a start with parallel spins.", "The band gap is direct, at a point near k = (0, 0, 0.5). Here k is in the reciprocal axes of the conventional cell."]}, "run_times": {"relaxation_and_ground_state": ["The learned potential PET-MAD, first guess at the structure, which DFT may not use (56 atoms): 34 s on 4 vCPUs (AMD EPYC).", "r²SCAN+rVV10 single point, 3 runs (56 atoms, 12 k-points): from 7 s to 23 s (spin-polarised) on 16 vCPUs, summing to 49 s.", "r²SCAN+rVV10 relaxation, 4 runs (56 atoms): from 17 s (12 k-points, 9 steps) to 50 s (12 k-points, 12 steps) on 16 vCPUs, summing to 2.2 min.", "r²SCAN+rVV10 single point with band energies, 2 runs (56 atoms, 12 k-points): 38 s (bands at 34 k-points) and 41 s (bands at 28 k-points) on 16 vCPUs (Intel Xeon).", "r²SCAN+rVV10+SOC single point with band energies (56 atoms, 12 k-points, bands at 9 k-points): 62 s on 16 vCPUs (Intel Xeon).", "Together these used 88 vCPU-minutes."]}}